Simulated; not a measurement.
{"formula": "AgCoIO6", "space_group": "C2", "property": "electric field gradients and quadrupole couplings", "method": {"name": "r²SCAN", "program": "dft", "known_error": "In our tests on 74 crystals, none a known magnet or with a U, 83 quadrupole couplings lay typically 10% from the measured ones, but small ones can be far off, and in four salts with nearly degenerate d orbitals Fe's Mössbauer splittings were mostly 1.6 to 3 times too large."}, "notes": ["The gradients are for atoms at rest. Vzz is the tensor's principal value of largest size. A coupling is the size of eQVzz/h, for the isotope's tabulated quadrupole moment Q (Stone, IAEA, INDC(NDS)-0833, 2021). A site's number counts its element's sites in the structure's order.", "Spin–orbit coupling is left out, which can move the gradients at and beside I. In our tests it moved some heavy elements' by next to nothing, and Bi's in Bi₂Se₃ by over half.", "The gradients are those of the magnetic state, whose order, uneven filling of the orbitals or slight distortion can give a site a gradient or an asymmetry that the structure's symmetry forbids. Where it makes a site's atoms differ, the largest is given. An NQR line leaves out the hyperfine field of that order, which would split it.", "The remaining notes are on the crystal's structure and ground state.", "r²SCAN can choose the wrong magnetic order, or give one to a crystal that really has none."], "caution": "Some of these results are doubtful; see the notes after them.", "values": {"sites": {"Ag": {"Vzz_1e21_V_per_m2": -9.92, "asymmetry": 0.1}, "Co": {"Vzz_1e21_V_per_m2": -2.49, "asymmetry": 0.47, "isotope": "59Co", "quadrupole_coupling_size_MHz": 25.2, "highest_NQR_line_MHz": 5.29}, "I": {"Vzz_1e21_V_per_m2": 5.43, "asymmetry": 0.84, "Vzz_axis": "at 59° to its shortest bond (to O)", "isotope": "127I", "quadrupole_coupling_size_MHz": 90.3, "highest_NQR_line_MHz": 24.5}, "O1": {"Vzz_1e21_V_per_m2": -12.9, "asymmetry": 0.93, "isotope": "17O", "quadrupole_coupling_size_MHz": 8.0, "highest_NQR_line_MHz": 2.14}, "O2": {"Vzz_1e21_V_per_m2": -13.3, "asymmetry": 0.71, "isotope": "17O", "quadrupole_coupling_size_MHz": 8.26, "highest_NQR_line_MHz": 2.29}, "O3": {"Vzz_1e21_V_per_m2": -13.6, "asymmetry": 0.76, "isotope": "17O", "quadrupole_coupling_size_MHz": 8.41, "highest_NQR_line_MHz": 2.31}}}, "structure": {"cell": {"a": 5.035, "b": 8.551, "c": 4.919, "beta": 95.67}, "sites": [["Ag", "2a", 0, 0, 0], ["Co", "2b", 0, 0.3348, 0.5], ["I", "2b", 0, 0.6667, 0.5], ["O", "4c", 0.1099, 0.5001, 0.2872], ["O", "4c", 0.167, 0.189, 0.2813], ["O", "4c", 0.1712, 0.8163, 0.2853]], "relaxed_in": "r²SCAN", "starting_structure": "a calculated one from the Alexandria database"}, "ground_state": {"method": "r²SCAN", "program": "dft", "energy_above_hull_meV_per_atom": 9, "magnetic_order": "antiferromagnetic"}, "notes_on_the_results": {"notes": ["By Löwdin's projections, I's p orbital along the axis of Vzz holds 0.82 electrons, and the two across it 0.84 each on average. These counts move charge from anions to cations, so they compare only between sites with like neighbours, and to about 0.03 electron. In our tests an imbalance of under 0.2 electron followed the gradient poorly.", "Where the asymmetry is near 1, Vzz's sign and axis say little.", "The remaining notes are on the crystal's structure and ground state.", "The crystal's relaxation began in space group P312 with 9 atoms in the primitive cell, and didn't keep that symmetry.", "The ground state's band edges weren't searched for again with spin–orbit coupling, so its gap with that may be too wide.", "Without a U, the gap in r²SCAN of a compound with moments on an open d shell can be several times too narrow."]}, "run_times": {"this_property": ["r²SCAN single point with electric field gradients (36 atoms, 360 k-points, spin-polarised): 5.7 min on 16 vCPUs (AMD EPYC).", "r²SCAN single point (36 atoms, 360 k-points, spin-polarised): 7.0 min on 16 vCPUs (AMD EPYC).", "Together these used 3.4 vCPU-hours."]}}